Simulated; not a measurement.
{"series": "C adatoms on faces of Au", "what_changes": "the face", "about": "These values are gathered from the members' own records, and the series may have further members that aren't given here. A pair of members is compared in the methods that have both. The methods disagree on it if two put it in opposite orders, each by more than any stated margin, and it's otherwise too close to tell if one is within that margin. Signs are counted likewise. A percentage is null where the mean size is within the margin. Agreement between methods doesn't show that they're right.", "quantities": [{"quantity": "barrier for hopping, in the easiest direction, in eV", "methods_and_checks": ["Plane-wave PAW in the DFT code. Sites and paths were searched on a learned potential that was corrected to each member's first method, and were converged in every semilocal one, while any hybrid's values are single points. A barrier for hopping is the highest saddle on the lowest route that was found from the adatom's lowest site to a copy of it, less that site's energy. On flat faces, mostly of metals, r²SCAN+rVV10's barriers have a median error of 26% against 87 measurements, which misses our mark of 20%."], "members": [{"member": "Au(100)", "r²SCAN+rVV10": 0.607, "PBEsol": 0.698, "RPBE": 0.45}, {"member": "Au(111)", "r²SCAN+rVV10": 0.544, "PBEsol": 0.561, "RPBE": 0.529}], "agreement": {"margin": 0.02, "all methods": {"on_each_member's_sign": {"agree": 2, "disagree": 0}, "on_each_pair's_order": {"agree": 0, "disagree": 1}}, "PBEsol against r²SCAN+rVV10": {"on_each_member's_sign": {"agree": 2, "disagree": 0}, "on_each_pair's_order": {"agree": 1, "disagree": 0}, "mean_difference": 0.054, "mean_absolute_difference_as_percent_of_the_mean_size": 9.4, "mean_absolute_difference_in_changes_between_members_as_percent_of_their_mean_size": 117.5}, "RPBE against r²SCAN+rVV10": {"on_each_member's_sign": {"agree": 2, "disagree": 0}, "on_each_pair's_order": {"agree": 0, "disagree": 1}, "mean_difference": -0.086, "mean_absolute_difference_as_percent_of_the_mean_size": 14.9, "mean_absolute_difference_in_changes_between_members_as_percent_of_their_mean_size": 225.4}}}, {"quantity": "adsorption energy, in eV", "methods_and_checks": ["Plane-wave PAW in the DFT code. Sites and paths were searched on a learned potential that was corrected to each member's first method, and were converged in every semilocal one, while any hybrid's values are single points. An adsorption energy is from the clean slab and the free atom, and is negative where the atom binds. Against 26 measured adsorption energies of metal atoms, nearly all on metals, r²SCAN+rVV10's median error is 26% (0.53 eV; always guessing the measured median gives 15%), and it binds too strongly in 21. That misses our mark of 10%."], "members": [{"member": "Au(100)", "r²SCAN+rVV10": -4.521, "PBEsol": -5.427, "RPBE": -4.204}, {"member": "Au(111)", "r²SCAN+rVV10": -4.29, "PBEsol": -5.103, "RPBE": -4.135}], "agreement": {"margin": 0.02, "all methods": {"on_each_member's_sign": {"agree": 2, "disagree": 0}, "on_each_pair's_order": {"agree": 1, "disagree": 0}}, "PBEsol against r²SCAN+rVV10": {"on_each_member's_sign": {"agree": 2, "disagree": 0}, "on_each_pair's_order": {"agree": 1, "disagree": 0}, "mean_difference": -0.859, "mean_absolute_difference_as_percent_of_the_mean_size": 19.5, "mean_absolute_difference_in_changes_between_members_as_percent_of_their_mean_size": 40.3}, "RPBE against r²SCAN+rVV10": {"on_each_member's_sign": {"agree": 2, "disagree": 0}, "on_each_pair's_order": {"agree": 1, "disagree": 0}, "mean_difference": 0.236, "mean_absolute_difference_as_percent_of_the_mean_size": 5.4, "mean_absolute_difference_in_changes_between_members_as_percent_of_their_mean_size": 70.1}}}]}